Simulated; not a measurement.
{"formula": "Sr3CaHf4O12", "space_group": "Pm", "property": "point defect", "of": {"defect": "Li on Sr's site", "site": ["Sr", "1a", 0.4846, 0, 0.507]}, "method": {"name": "HSE06 supercell at one k-point, with the atoms held where r²SCAN left them after a search in PBEsol, and corrected for its size", "program": "VASP 6.6.1, with our DFT code for the band gap and the permittivities, and pydefect 0.10.1 for the correction", "known_error": "Only two deep acceptors' levels were checked, which were 0.06 and 0.13 eV deeper than measured; it binds localised holes less deeply than our study in r²SCAN, by up to 2 eV in the widest gaps."}, "notes": ["This Li has no valence electron left to give once the defect's charge is −1, so at +1 the further holes are on the host's atoms. Only the nearest neighbours are listed, so longer bonds may be left out.", "The remaining notes are on the crystal's structure and ground state.", "The gap in r²SCAN is typically 20 to 30% too narrow, by our tests."], "caution": "Some of these results are doubtful; see the notes after them.", "values": {"host_band_gap_eV": 5.91, "stable_charges": [1, -1], "transition_levels": [{"charges": "+1/-1", "above_valence_band_eV": 0.8, "below_conduction_band_eV": 5.11}]}, "structure": {"cell": {"a": 5.718, "b": 8.121, "c": 5.782, "beta": 90.16}, "sites": [["Sr", "1a", 0, 0, 0], ["Sr", "1a", 0.4846, 0, 0.507], ["Sr", "1b", 0.4981, 0.5, 0.4436], ["Ca", "1b", 0.9856, 0.5, 0.9306], ["Hf", "2c", 0.4928, 0.2525, 0.9738], ["Hf", "2c", 0.9938, 0.2519, 0.4712], ["O", "1a", 0.5635, 0, 0.9655], ["O", "1a", 0.9202, 0, 0.4485], ["O", "1b", 0.0655, 0.5, 0.5124], ["O", "1b", 0.3994, 0.5, 0.9856], ["O", "2c", 0.2092, 0.2093, 0.757], ["O", "2c", 0.2846, 0.2158, 0.2631], ["O", "2c", 0.7085, 0.2872, 0.6882], ["O", "2c", 0.7877, 0.3009, 0.1794]], "relaxed_in": "r²SCAN", "starting_structure": "a calculated one from the Materials Project"}, "ground_state": {"method": "r²SCAN", "program": "our DFT code", "energy_above_hull_meV_per_atom": 8, "magnetic_order": "none"}, "notes_on_the_results": {"notes": ["Charges from +1 to −1 were calculated, in a supercell of 80 atoms whose images lie 11.4 Å apart. There, at one mean-value k-point, away from Γ, VASP relaxed eleven defect structures with PBEsol, and then, with r²SCAN, the best at each charge that the defect held. A relaxation stops, often at its first step in the second functional, once it is predicted to gain under 4 meV more in the first or 8 meV in the second, and that gain is counted. One that runs out of steps may have up to 50 meV left. The size correction (after Kumagai and Oba) uses a static permittivity of 26 to 33 by axis. Of three sites it is on the one that is lowest at a charge of −1, by 0.05 and 0.05 eV in PBEsol. Its other charges were started only there, and on another site its levels may differ.", "VASP then ran HSE06 on three of the defect's structures and on the perfect cell, with the atoms held. Those are the states that were stable in r²SCAN or might become so, and the hybrid hasn't tested any other charge. The valence-band top is the perfect cell's highest level, moved by r²SCAN's step from its k-point to the true top, and the gap of 5.9 eV is HSE06's by our DFT code. These values leave out spin–orbit coupling, which narrows the ground state's gap by 0.09 eV.", "As the Fermi level rises through the gap, the defect's charge goes from +1 to −1. (+1/−1) lies 0.80 eV above the valence-band top and 5.11 eV below the conduction-band bottom. It takes more than one electron at once (negative U), and there the charge 0 lies 0.21 eV higher.", "Counting from the valence-band top, the study from r²SCAN's energies, in the same gap, has (+1/0) unsettled at 0.53 eV; (0/−1) at 0.86 eV. That study's energy at a charge of 0 isn't plain r²SCAN's, whose self-interaction tends to spread a carrier. The trapped hole's energy is taken from its orbital, as calculated in the same structure without that carrier.", "At a charge of −1, it has 4 O at 2.06 to 2.51 Å, where Sr had 8 O at 2.51 to 2.86 Å (of which 5 O are now 3.50 to 3.80 Å away), and lies 1.0 Å off the site. At a charge of +1, it has 5 O at 2.02 to 2.94 Å, where Sr had 8 O at 2.51 to 2.86 Å (of which 4 O are now 3.35 to 3.74 Å away), and lies 0.8 Å off the site, and one O atom has moved 1.3 Å towards the defect's site, and two O have formed a bond of 1.52 Å.", "With self-interaction taken out, the study in r²SCAN traps a hole 0.86 eV from the valence-band top, at a charge of 0. Methods can differ by half an eV or more on such a carrier, even on one structure.", "HSE06 often makes so wide a gap too narrow, by a few tenths of an eV or, in the widest, by over 2 eV, so levels may lie further from one edge or both than is given, and one just inside the true gap may be missed."]}, "run_times": {"this_property": ["Our DFT code, r²SCAN single point (20 atoms, 36 k-points): 29 s on 4 vCPUs (Intel Xeon).", "Our DFT code, HSE06 single point with band energies (20 atoms, 24 k-points, bands at 1 k-point): 89 s on 16 vCPUs (Intel Xeon).", "Our DFT code, r²SCAN single point with band energies (20 atoms, 64 k-points, bands at 4 k-points): 43 s on 4 vCPUs (Intel Xeon).", "Our DFT code, r²SCAN DFPT Γ-point phonons, permittivity and Born charges with their ground state (20 atoms, 36 k-points, further k-points of its own for the field's response): 1.8 min on 16 vCPUs (Intel Xeon).", "pydefect, finite-size charge corrections, 22 runs: 2 to 3 s each on 4 vCPUs, summing to 47 s.", "Its runs, timed or not, include those on the perfect crystal, and the semilocal search for the defect's structures."]}}